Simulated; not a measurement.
{"formula": "BiAs2S4", "space_group": "P1", "property": "Pockels effect", "method": {"name": "r²SCAN perturbation theory for χ⁽²⁾, the Raman tensors and the Born charges, and r²SCAN+rVV10 finite displacements for the vibrations at Γ, in a clamped cell at 0 K and at low optical frequency", "program": "The DFT code, with our own scripts for combining those by Veithen, Gonze and Ghosez's formula", "known_error": "In our tests on three crystals whose gaps in r²SCAN are under 1.5 eV, CdSe's r was 0.9 times the measured one, GaAs's 1.4 times, and CuCl's had the wrong sign."}, "notes": ["r is in Voigt's notation, with x along a and y in the plane of a and b. Symmetry gives the entries that aren't listed, and all change sign in the inverted crystal.", "Each largest value is over all polarisations of the light and directions of the field. The field's sense, which isn't given, is the one that makes r positive, and its parts' signs follow that.", "A field E changes the refractive index n by −n³rE/2.", "The electrons' and the ions' parts are given for the six largest entries only.", "If spin–orbit coupling, which this response leaves out, makes the real gap narrower than r²SCAN's is without it, the electrons' response is probably larger.", "Where a cation has a lone pair, as Pb, Bi and Sn can, r²SCAN can greatly overstate the polar distortion, as it did in PbTiO₃ and Sn₂P₂S₆.", "The tests that give the known error had no compound of Bi.", "The remaining notes are on the crystal's structure and ground state.", "Without spin–orbit coupling, the gap in r²SCAN+rVV10 of a compound of Pb, Bi or Po can be far wider than the real one, as it is in PbTe and Bi₂Te₃.", "With spin–orbit coupling a gap in r²SCAN+rVV10 is usually too narrow, so it needn't be nearer the real one than the gap without."], "structure": {"cell": {"a": 7.033, "b": 7.358, "c": 7.817, "alpha": 98.87, "beta": 109.88, "gamma": 108.39}, "sites": [["Bi", "1a", 0, 0, 0], ["Bi", "1a", 0.2053, 0.4585, 0.7309], ["As", "1a", 0.1472, 0.7736, 0.4078], ["As", "1a", 0.626, 0.3143, 0.3332], ["As", "1a", 0.6443, 0.2437, 0.8476], ["As", "1a", 0.6498, 0.6596, 0.4596], ["S", "1a", 0.2532, 0.7986, 0.1764], ["S", "1a", 0.3595, 0.2219, 0.5792], ["S", "1a", 0.3915, 0.2979, 0.0425], ["S", "1a", 0.5547, 0.9369, 0.8821], ["S", "1a", 0.8205, 0.8031, 0.2839], ["S", "1a", 0.863, 0.1572, 0.693], ["S", "1a", 0.9212, 0.6924, 0.7318], ["S", "1a", 0.9773, 0.4051, 0.3378]], "relaxed_in": "r²SCAN+rVV10", "starting_structure": "a calculated one from the Alexandria database"}, "values": {"largest_r_pm_per_V": 17.9, "largest_n3r_pm_per_V": 563, "largest_n3r_over_the_permittivity_along_the_field_pm_per_V": 21.1, "of_the_largest_r": {"light_polarised": "at θ = 65° from z and φ = 90° from x", "field": "at θ = 75° from z and φ = −102° from x", "electrons_part_pm_per_V": 1.64, "ions_part_pm_per_V": 16.2, "clamped_permittivity_along_the_field": 26.3, "vibrations_that_give_most": [{"frequency_cm-1": 33, "part_pm_per_V": 8.22, "kinetic_energy": "74% on Bi, 13% on S and 13% on As"}]}, "of_the_largest_n3r": {"light_polarised": "at θ = 28° from z and φ = −63° from x", "field": "at θ = 33° from z and φ = −70° from x", "refractive_index": 3.255, "r_pm_per_V": 16.3, "electrons_part_pm_per_V": 4.47, "ions_part_pm_per_V": 11.9, "vibrations_that_give_most": [{"frequency_cm-1": 33, "part_pm_per_V": 5.36, "kinetic_energy": "74% on Bi, 13% on S and 13% on As"}]}, "of_the_largest_n3r_over_the_permittivity": {"light_polarised": "at θ = 67° from z and φ = 82° from x", "field": "at θ = 74° from z and φ = 71° from x", "refractive_index": 2.911, "r_pm_per_V": 15.3, "electrons_part_pm_per_V": 1.79, "ions_part_pm_per_V": 13.5, "clamped_permittivity_along_the_field": 17.8, "vibrations_that_give_most": [{"frequency_cm-1": 33, "part_pm_per_V": 4.14, "kinetic_energy": "74% on Bi, 13% on S and 13% on As"}, {"frequency_cm-1": 98, "part_pm_per_V": 1.67, "kinetic_energy": "57% on S, 26% on As and 17% on Bi"}]}, "r_pm_per_V": {"r22": -12.3, "r33": -10.9, "r42": -9.82, "r51": -9.65, "r11": 8.43, "r43": 6.37, "r61": -4.53, "r32": 3.97, "r21": -2.85, "r13": -2.59, "r23": 2.06, "r53": -1.67, "r31": -1.25, "r41": -1.15, "r52": 1.15, "r12": -1.12, "r62": 1.09, "r63": 0.29}, "electrons_parts_pm_per_V": {"r22": -1.55, "r33": -4.08, "r42": -1.32, "r51": -0.82, "r11": 0.59, "r43": 1.13}, "ions_parts_pm_per_V": {"r22": -10.8, "r33": -6.84, "r42": -8.5, "r51": -8.83, "r11": 7.84, "r43": 5.25}, "refractive_indices_for_light_polarised": {"at θ = 51° from z and φ = 98° from x": 2.883, "at θ = 78° from z and φ = −162° from x": 3.092, "at θ = 41° from z and φ = −58° from x": 3.278}}, "ground_state": {"method": "r²SCAN+rVV10", "program": "dft", "energy_above_hull_meV_per_atom": 90, "magnetic_order": "none"}, "notes_on_the_results": {"notes": ["The electrons' response keeps r²SCAN's own gap, which is about 1.5 eV on its k-mesh, though a mesh can miss the band edges. The cell is clamped, as above its acoustic resonances, so the part that a piezoelectric strain adds is left out."]}, "run_times": {"this_property": ["r²SCAN DFPT Raman tensors and χ⁽²⁾ with their ground state (14 atoms, 36 k-points, 4×4×4 k-mesh for the density and further k-points of its own for the field's response): 14 min on 16 vCPUs (AMD EPYC).", "r²SCAN+rVV10 finite-difference Γ-point phonons with their ground state (14 atoms, 48 k-points): 17 s on one H100 GPU.", "r²SCAN DFPT permittivity and Born charges with their ground state (14 atoms, 48 k-points, further k-points of its own for the field's response): 74 s on 16 vCPUs (AMD EPYC).", "Together these used 4.0 vCPU-hours and 17 s of an H100."]}}